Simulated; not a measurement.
{"formula": "Na4ZnCr3O8", "space_group": "R-3m", "property": "plasma frequency and Fermi velocity", "method": {"name": "r²SCAN+U (U = 1 eV on Cr)", "program": "The DFT code and BoltzTraP2 26.3.1", "known_error": "In our tests on 28 metals, its plasma frequencies missed the measured ones by 13% in the median and were mostly too high, most of all in the magnets Fe and FeSn, at 1.7 and 2.6 times the measured."}, "notes": ["BoltzTraP2 interpolated the bands from 1025 irreducible k-points. The sums over the Fermi surface are at 300 K, without spin–orbit coupling. The plasma frequency is Drude's, unscreened. All electrons are taken to have one mean free path λ, which isn't calculated. Correlations that make electrons heavier are left out.", "These figures depend on the U, and this method can leave a real Mott insulator metallic.", "These are the figures of the magnetic order that is given, and can change much with that order.", "The remaining notes are on the crystal's structure and ground state.", "r²SCAN+U can choose the wrong magnetic order, or give one to a crystal that really has none."], "caution": "The crystal's structure or ground state is in some doubt; see the notes after the results.", "structure": {"cell": {"a": 5.99, "c": 15.813}, "sites": [["Na", "3a", 0, 0, 0], ["Na", "9e", 0.5, 0, 0], ["Zn", "3b", 0, 0, 0.5], ["Cr", "9d", 0.5, 0, 0.5], ["O", "6c", 0, 0, 0.2334], ["O", "18h", 0.1584, 0.8416, 0.1007]], "relaxed_in": "r²SCAN+U (U = 1 eV on Cr)", "starting_structure": "a calculated one from the Alexandria database"}, "values": {"plasma_frequency_eV": 0.94, "rms_fermi_velocity_1e5_m_per_s": 1.01, "resistivity_times_mean_free_path_1e-16_ohm_m2": 59.7, "lowest_plasma_frequency_eV": 0.58, "highest_plasma_frequency_eV": 1.08, "resistivity_times_mean_free_path_along_best_axis_1e-16_ohm_m2": 48.0, "resistivity_times_mean_free_path_along_worst_axis_1e-16_ohm_m2": 116, "spin_polarisation_of_current_percent": 100}, "ground_state": {"method": "r²SCAN+U", "program": "dft", "energy_above_hull_meV_per_atom": 37, "magnetic_order": "ferromagnetic"}, "notes_on_the_results": {"notes": ["The plasma frequency is 1.08 eV in the ab plane and 0.58 along c, with a root mean square of 0.94.", "The resistivity times λ is 48.0 × 10⁻¹⁶ Ω m² in the ab plane and 116 along c, with a harmonic mean of 59.7.", "The mean plasma frequency is 0.94 eV for the majority spin and 0.00 eV for the minority spin, which add in squares. In these sums the two spins have 0.34 and 0.00 states per eV and atom. With one relaxation time, the current's spin polarisation is 100%, in favour of the majority spin.", "The remaining notes are on the crystal's structure and ground state.", "The crystal's relaxation began in space group C2/m with 16 atoms in the primitive cell, and ended within 0.03 Å of the higher symmetry of space group R-3m.", "The ground state's Fermi level lies about 0.2 eV below a gap of about 2.6 eV, with 1 hole between them for every 16 atoms.", "The crystal comes out as a metal with its U, which suits insulators: a U favours moments, and an order of charges or orbitals that would open a gap can be missed."]}, "run_times": {"this_property": ["r²SCAN+U single point with band energies, 6 runs (16 atoms, 1,568 k-points, spin-polarised): from 79 s (bands at 513 k-points) to 3.0 min (bands at 134 k-points) on 16 vCPUs, summing to 12 min.", "BoltzTraP2, band interpolation and Boltzmann transport, 3 runs (16 atoms, 5 bands): from 3 s (134 irreducible k-points) to 9 s (1,025 irreducible k-points) on 4 vCPUs (AMD EPYC), summing to 17 s.", "Together these used 3.2 vCPU-hours."]}}